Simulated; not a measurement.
{"formula": "Bi2SeS2", "space_group": "Immm", "property": "electric field gradients and quadrupole couplings", "method": {"name": "r²SCAN+rVV10", "program": "dft", "known_error": "In our tests on 74 crystals, 83 quadrupole couplings of various elements lay typically 10% from the measured ones, and within 25% four times in five, though small ones can be far off."}, "notes": ["The gradients are for atoms at rest. Vzz is the tensor's principal value of largest size. A coupling is the size of eQVzz/h, for the isotope's tabulated quadrupole moment Q (Stone, IAEA, INDC(NDS)-0833, 2021, and for Bi arXiv:2503.19488). The gradients are calculated with harder PAW data than usual, which can change the gradients at elements other than Bi by about a tenth.", "Spin–orbit coupling is left out, which can move the gradients at and beside Bi. In our tests it moved some heavy elements' by next to nothing, and Bi's in Bi₂Se₃ by over half.", "The remaining notes are on the crystal's structure and ground state.", "The ground state's two gaps alone don't show whether spin–orbit coupling has inverted the bands.", "Without spin–orbit coupling, the gap in r²SCAN+rVV10 of a compound of Pb, Bi or Po can be far wider than the real one, as it is in PbTe and Bi₂Te₃.", "With spin–orbit coupling a gap in r²SCAN+rVV10 is usually too narrow, unless the bands are inverted, so it needn't be nearer the real one than the gap without."], "values": {"sites": {"Bi": {"Vzz_1e21_V_per_m2": 14.4, "asymmetry": 0.01, "Vzz_axis": "along b (towards a neighbouring S)", "isotope": "209Bi", "quadrupole_coupling_size_MHz": 147, "highest_NQR_line_MHz": 24.5}, "Se": {"Vzz_1e21_V_per_m2": -27.1, "asymmetry": 0.12}, "S": {"Vzz_1e21_V_per_m2": 4.56, "asymmetry": 0.32, "isotope": "33S", "quadrupole_coupling_size_MHz": 7.64, "highest_NQR_line_MHz": 3.89}}}, "structure": {"cell": {"a": 4.083, "b": 5.559, "c": 12.976}, "sites": [["Bi", "4i", 0, 0, 0.1607], ["Se", "2b", 0, 0.5, 0.5], ["S", "4j", 0.5, 0, 0.3082]], "relaxed_in": "r²SCAN+rVV10", "starting_structure": "a calculated one from the Alexandria database"}, "ground_state": {"method": "r²SCAN+rVV10", "program": "dft", "energy_above_hull_meV_per_atom": 81, "magnetic_order": "none"}, "notes_on_the_results": {"notes": ["By Löwdin's projections, Bi's p orbital along the axis of Vzz holds 0.70 electrons, and the two across it 0.74 each on average. These counts move charge from anions to cations, so they compare only between sites with like neighbours, and to about 0.03 electron. In our tests an imbalance of under 0.2 electron followed the gradient poorly.", "The remaining notes are on the crystal's structure and ground state.", "Another structure of this formula, one built by analogy with a form of Bi₂Te₂Se, in space group R-3m, lies 39 meV per atom below the crystal."]}, "run_times": {"this_property": ["r²SCAN+rVV10 single point with electric field gradients (5 atoms, 243 k-points, 800 eV cutoff): 26 s on 4 vCPUs (AMD EPYC).", "r²SCAN+rVV10 single point (5 atoms, 243 k-points): 10 s on 4 vCPUs (AMD EPYC).", "Together these used 2.4 vCPU-minutes."]}}